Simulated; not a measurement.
{"material": "amorphous B₁O₀.₆N₀.₆ on GaN", "family": "amorphous insulators on GaN and silicon carbide", "design": {"channel": "GaN", "host": "B", "guest": null, "share": 0.2, "nitrogen": 0.5}, "what": "band alignment of amorphous B₁O₀.₆N₀.₆ on GaN(0001)", "method": "The line-up is the mean of 10 stacks in r²SCAN, and the insulator's edges are the median of 6 vibrating cells in dielectric-dependent PBE0. All were quenched with the learned potential PET-MAD. The channel's edges are HSE06's, with spin–orbit coupling. The code is our DFT code, but for the channel's lattice and spin–orbit shift and the permittivity, which are VASP's. The interfaces are abrupt, with no interlayer. A stack has a gap if r²SCAN gives it over 0.3 eV at its one k-point. The others are averaged in, and the barriers are unsound if they are the majority. The optical permittivity is from r²SCAN in VASP.", "check_against_measurements": {"summary": "Barriers for holes were compared with 18 photoemission values from three groups, mostly of simple oxides on GaN. A change of insulator within one group's values was 0.63 eV off, against 1.03 eV for predicting no change, but among the metal oxides alone it was hardly better than predicting no change. Barriers for electrons failed the same check (1.6 eV off, no better than no change), and oxynitrides, the interface's own dipole and the other properties are unchecked.", "properties": {"barrier for holes": {"bar": "missed, with an error in a change of 0.63 eV, where 0.5 was allowed and predicting no change gives 1.03", "least_change_taken_as_resolved": "0.65 eV"}}, "failed": {"barrier for electrons": "an error in a change of 1.63 eV, against a bar of 0.50 and 1.60 for predicting no change"}}, "known_limit": "Against 12 measured cases on GaN and SiC, ten of this method's conduction edges were within about 0.8 eV, as often high as low. MgO's was about 3 eV too low, and that of an oxide of Al and Ti 1.5 eV too high. So a change in the barrier for electrons between insulators was no better than predicting none.", "caveats": ["By our own rule, a cell is partly crystallised if its cations' strongest Bragg peak is over half a perfect crystal's. Glassy ones have 0.15 to 0.4 of it, and some lie between.", "The hybrid's gaps of these glasses can miss those of real films by about 2 eV either way. Silica's is 9.9 eV against a measured 8.9 (Afanas'ev and Stesmans, 2000), and MgO's barriers on GaN are 2.3 eV for holes and 0.1 for electrons, against a measured 1.2 and 2.8 (Supardan and colleagues, 2019)."], "percent_of_stacks_with_a_gap": 0.0, "channel_gap_ev": 3.154, "values": {"electron_barrier_ev": null, "hole_barrier_ev": null, "insulator_gap_ev": 6.899, "density_g_cm3": 1.727, "optical_permittivity": 2.635}, "standard_errors_of_sampling": {"electron_barrier_ev": 0.173, "hole_barrier_ev": 0.181, "insulator_gap_ev": 0.292, "density_g_cm3": 0.038, "optical_permittivity": 0.04}, "partly_crystallised_but_counted_with_the_rest": {"stacks": "0 of 10", "cells_of_the_glass": "0 of 6"}, "definitions": "The barrier for holes is the channel's valence edge less the insulator's, and that for electrons is the insulator's conduction edge less the channel's. By our own rule, the glass's valence edge passes over one filled level for every 20 anions, which in oxides usually puts it 0.2 to 0.7 eV under the highest, and with nitrogen can put it further. Its conduction edge passes over up to as many empty levels that are spread over fewer than ten atoms.", "notes_on_the_results": {"why_null": "Most of this design's stacks have no gap, so charge can cross their interfaces and pin the line-up. The mean barriers are left null, as are those of each stack with no gap."}, "run_times": ["r²SCAN and HSE06 on the channel's crystal in our DFT code (4 atoms): 11 s on 16 vCPUs (Intel Xeon).", "melt, quench and vibrations of the glass with PET-MAD, 6 runs (143 atoms): 3,389 to 4,560 s each on 4 vCPUs (AMD EPYC).", "r²SCAN relaxation of the glass in our DFT code, 6 runs (143 atoms): 222 to 706 s each on 16 vCPUs (AMD EPYC).", "levels of the glass in our DFT code, once with HSE06 and twice with dielectric-dependent PBE0, 6 runs (143 atoms): 237 to 457 s each on 16 vCPUs (AMD EPYC, Intel Xeon).", "melt and quench of the insulator on the channel with PET-MAD, 10 runs (327 atoms): 927 to 4,980 s each on 16 vCPUs (AMD EPYC, Intel Xeon).", "r²SCAN relaxation of the stack in our DFT code, 10 runs (417 atoms): 541 to 2,283 s each on 16 vCPUs (AMD EPYC, Intel Xeon)."]}